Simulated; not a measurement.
{"formula": "TlCrMo2O8", "space_group": "P-3m1", "property": "magnetic ground state among collinear orders", "method": {"name": "r²SCAN+U (U = 1 eV on Cr and 2.7 eV on Mo)", "program": "dft", "known_error": "On oxides and halides with a U in our tests, it told rightly whether a magnet has a net moment or is an antiferromagnet in 158 of 184, missed measured ordered moments by 0.3 μB on average, and gave an order to 10 of 11 that really have none. Its competing phases and elements may have used any of our builds. Put on one zero, their energies agreed within 0.13 meV per atom in nine of ten, but about one magnetic run in fifty ended in another state."}, "notes": ["The moments are spins alone, and a site's is that within a sphere whose radius is about 0.4 of its atom's shortest bond.", "The values with spin–orbit coupling rest on a further run, with no atom moved and the spins started along c. All the others leave it out.", "In our tests on oxides, the gap in r²SCAN with a U missed measured ones by 0.5 eV on average, and was about as often too wide as too narrow.", "The nearest spins form triangles, whose three spins can't all be opposed. So a non-collinear order, which this search leaves out, may be lower."], "caution": "Some of these results are doubtful; see the notes after them.", "structure": {"cell": {"a": 5.663, "c": 7.339}, "sites": [["Tl", "1a", 0, 0, 0], ["Cr", "1b", 0, 0, 0.5], ["Mo", "2d", "1/3", "2/3", 0.2668], ["O", "2d", "1/3", "2/3", 0.0319], ["O", "6i", 0.161, 0.839, 0.3425]], "relaxed_in": "r²SCAN+U (U = 1 eV on Cr and 2.7 eV on Mo)", "starting_structure": "a calculated one from the Open Quantum Materials Database"}, "values": {"magnetic_order": "antiferromagnetic", "kind_of_order_is_decided_in_this_method": true, "net_moment_μB_per_formula_unit": 0.0, "site_moments_μB": {"Cr": [2.36, -2.36]}, "with_spin_orbit": {"sizes_of_spin_moments_μB": {"Cr": 2.36}}, "without_it_on_the_same_k_points": {"sizes_of_spin_moments_μB": {"Cr": 2.36}}, "list_of_orders": [{"order": "the ground state's order (spins opposed in 2/3 of the Cr–Cr pairs at 5.66 Å and all at 7.34 Å)", "energy_meV_per_magnetic_atom": -2.2}, {"order": "spins opposed in 2/3 of the Cr–Cr pairs at 5.66 Å and none at 7.34 Å", "energy_meV_per_magnetic_atom": -2.1}, {"order": "spins opposed in none of the Cr–Cr pairs at 5.66 Å and all at 7.34 Å", "energy_meV_per_magnetic_atom": 0.0}, {"order": "parallel spins", "energy_meV_per_magnetic_atom": 0}]}, "ground_state": {"method": "r²SCAN+U", "program": "dft", "energy_above_hull_meV_per_atom": 6}, "notes_on_the_results": {"notes": ["By their coarse meshes of k-points, the list's energies can be several meV off.", "The crystal lies 6 meV per atom above another structure of this formula, one from the Materials Project in space group Pnma.", "Spins are opposed in 2/3 of the Cr–Cr pairs at 5.66 Å and in all at 7.34 Å. The spins form alternating (011) layers, 4.1 Å apart.", "This is the lowest state found from five collinear starts. The list's distances and energies, per Cr, are from rougher runs with fewer k-points, on the structure relaxed from parallel spins. With the two compared states relaxed and with the full k-points, this state lies 2.2 meV per Cr below parallel spins. The list leaves out the state without moments, which lies at +3034."]}}